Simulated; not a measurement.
{"formula": "Mn3Ir", "space_group": "Cmcm", "property": "Mössbauer parameters", "of": {"nucleus": "193Ir"}, "method": {"name": "r²SCAN", "program": "dft", "known_error": "These runs use the DFT code's usual PAW data, as the ground state did."}, "notes": ["The hyperfine field rests on the calculated magnetic order, leaves out its orbital and dipolar parts, which can be as large, and isn't given as a value. It has hardly been tested at this nucleus, and may be several times off.", "Spin–orbit coupling is left out, which can move the gradients at and beside Ir. In our tests it moved some heavy elements' by next to nothing, and Bi's in Bi₂Se₃ by over half.", "The gradients are those of the magnetic state, whose order, uneven filling of the orbitals or slight distortion can give a site a gradient or an asymmetry that the structure's symmetry forbids.", "Where the asymmetry is near 1, the signs and Vzz's axis say little.", "The remaining notes are on the crystal's structure and ground state.", "r²SCAN can give a metal moments that are too large, or that the real one lacks, and can choose the wrong order.", "r²SCAN's large moments on Mn made several metals' volumes over 5% too large in our tests."], "caution": "The crystal's structure or ground state is in some doubt; see the notes after the results.", "structure": {"cell": {"a": 5.482, "b": 9.271, "c": 8.839}, "sites": [["Mn", "4a", 0, 0, 0], ["Mn", "4c", 0, 0.3285, 0.25], ["Mn", "8d", 0.25, 0.25, 0], ["Mn", "8g", 0.2481, 0.571, 0.25], ["Ir", "4b", 0, 0.5, 0], ["Ir", "4c", 0, 0.8202, 0.25]], "relaxed_in": "r²SCAN", "starting_structure": "a calculated one from the Alexandria database"}, "values": {"sites": {"Ir1": {"isomer_shift_mm_per_s": 0.88, "quadrupole_splitting_mm_per_s": -0.56, "Vzz_1e21_V_per_m2": -3.6, "asymmetry": 0.12, "Vzz_axis": "at 71° to its shortest bond (to Mn)", "contact_hyperfine_field_T": null}, "Ir2": {"isomer_shift_mm_per_s": 0.82, "quadrupole_splitting_mm_per_s": -1.03, "Vzz_1e21_V_per_m2": -5.83, "asymmetry": 0.96, "Vzz_axis": "along c", "contact_hyperfine_field_T": null}}, "mean_isomer_shift_mm_per_s": 0.85}, "ground_state": {"method": "r²SCAN", "program": "dft", "energy_above_hull_meV_per_atom": 9, "magnetic_order": "ferrimagnetic"}, "notes_on_the_results": {"notes": ["The parameters are for atoms at rest. Velocities are for the γ ray of 73 keV. The splitting has the sign of eQVzz, for the ground level's tabulated quadrupole moment Q of +751 mb (Stone, IAEA, INDC(NDS)-0833, 2021). A site's number counts its element's sites in the structure's order.", "At Ir1 the calculation gives a contact hyperfine field of −120.1 T, counted as positive along the crystal's net spin moment.", "At Ir2 the calculation gives a contact hyperfine field of −121.9 T, counted as positive along the crystal's net spin moment.", "By Löwdin's projections in the DFT code, Ir1's d orbitals hold 8.28 electrons, and dxy + dx²−y² − (dxz + dyz)/2 − dz² is 0.00, with z along the axis of Vzz; Ir2's d orbitals hold 8.26 electrons, and dxy + dx²−y² − (dxz + dyz)/2 − dz² is −0.02, with z along the axis of Vzz. These counts move charge from anions to cations, so they compare only between sites with like neighbours, and to about 0.03 electron. A positive imbalance makes Vzz more positive, but uneven p orbitals, which aren't counted, often outweigh it.", "The isomer shift is against Ir metal, from the density at the nucleus by a straight line that is fitted to the measured shifts of 7 sites. So few sites make the known error itself unsure, and five of them are complex ions, which we calculated in salts of our own choice.", "The remaining notes are on the crystal's structure and ground state.", "The crystal's relaxation began in space group P6_3/mmc with 16 atoms in the primitive cell, and didn't keep that symmetry.", "The crystal lies 9 meV per atom above another structure of this formula, one built by analogy with a form of Re₃Ir, in space group Pm-3m.", "A non-collinear magnetic order, of which none was calculated, is likely to be lower."]}, "run_times": {"this_property": ["r²SCAN single point with electric field gradients (16 atoms, 864 k-points, spin-polarised): 1.9 min on 16 vCPUs (Intel Xeon).", "r²SCAN single point with electric field gradients on a coarser k-mesh as a check (16 atoms, 384 k-points, spin-polarised): 59 s on 16 vCPUs (Intel Xeon).", "r²SCAN single point (16 atoms, 384 k-points, spin-polarised): 87 s on 16 vCPUs (Intel Xeon).", "Together these used 70 vCPU-minutes."]}}